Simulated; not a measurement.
{"formula": "CeNiNpO6", "space_group": "P-31c", "property": "relaxed structure and formation energy", "method": {"name": "r²SCAN+U (U = 1 eV on Ce and 2.4 eV on Ni)", "program": "dft", "known_error": "On oxides and halides of Ce and uranium in our tests, it missed measured formation enthalpies by 0.04 eV per atom on average."}, "notes": ["A learned potential took the relaxation's first steps, and DFT finished it. No distortion of lower symmetry was looked for, except any that an order of spins or orbitals brings, so the crystal may be unstable against one.", "The values with spin–orbit coupling rest on a further run, with no atom moved and the spins started along c. All the others leave it out.", "The hull is built from a list of measured and predicted phases of these elements, in the same method. Most of those were relaxed by a learned potential and then loosely by DFT, which in a few left the potential's cell as it was.", "The energies of the metals with a U, and of O₂, F₂ and Cl₂, each have a shift that is fitted to measured formation enthalpies.", "Our list of phases has no other structure of this formula, so none was compared.", "A partly filled 5f shell has several states in r²SCAN, and a calculation can end in one that is up to 0.1 eV per atom above the lowest, with another gap and another ranking of the magnetic orders.", "The moments on neptunium are the spins alone, without the orbital moment, which opposes the spin and is usually as large or larger. The real moments on neptunium, and their order, may be quite different, or they may vanish.", "Neptunium has no stable isotope, so this crystal is radioactive.", "The formation energy isn't corrected for spin–orbit coupling.", "With spin–orbit coupling a gap in r²SCAN+U is usually too narrow, so it needn't be nearer the real one than the gap without.", "r²SCAN+U can choose the wrong magnetic order, or give one to a crystal that really has none."], "caution": "Some of these results are doubtful; see the notes after them.", "values": {"formation_energy_eV_per_atom": -2.864, "energy_above_hull_meV_per_atom": 51, "band_gap_eV": 1.46, "gap_is_direct": false, "least_direct_gap_eV": 1.51, "density_g_per_cm3": 7.33, "volume_Å3_per_atom": 13.39, "magnetic_order": "ferrimagnetic", "kind_of_order_is_decided_in_this_method": false, "net_moment_μB_per_formula_unit": 1.0, "band_gap_with_spin_orbit_eV": 1.24, "dimensions_of_bonding": 3, "is_polar": false, "nearest_neighbours_Å": {"Np–O": 2.06, "Ni–O": 2.07, "Ce–O": 2.28}, "neighbours": {"Ce": "6 O at 2.28 Å [CeO₆ octahedron]", "Ni": "6 O at 2.07 Å [NiO₆ octahedron, angles 85 to 93°]", "Np": "6 O at 2.06 Å [NpO₆ octahedron, angles 86 to 92°]", "O": "1 Np at 2.06 Å, 1 Ni at 2.07 Å and 1 Ce at 2.28 Å"}, "shortest_distances_of_other_pairs_Å": {"Ni–Np": 3.04, "Ce–Ni": 3.94, "Ce–Np": 3.94}, "lowest_mixture_of_other_formulas": [{"formula": "NiNpO4", "space_group": "P2_1/c", "share_of_atoms": 0.667, "formation_energy_eV_per_atom": -2.489, "structure_is_from": "Alexandria"}, {"formula": "CeO2", "space_group": "Fm-3m", "share_of_atoms": 0.333, "formation_energy_eV_per_atom": -3.768, "structure_is_from": "the Materials Project"}], "energy_above_that_mixture_meV_per_atom": 51}, "structure": {"cell": {"a": 5.266, "c": 10.034}, "sites": [["Ce", "2b", 0, 0, 0], ["Ni", "2c", "1/3", "2/3", 0.25], ["Np", "2d", "2/3", "1/3", 0.25], ["O", "12i", 0.0013, 0.3465, 0.6362]], "relaxed_in": "r²SCAN+U (U = 1 eV on Ce and 2.4 eV on Ni)", "before_relaxation": {"source": "a calculated one from the Alexandria database", "space_group": "P-31c", "cell": {"a": 5.317, "c": 10.061}, "sites": [["Ce", "2b", 0, 0, 0], ["Ni", "2c", "1/3", "2/3", 0.25], ["Np", "2d", "2/3", "1/3", 0.25], ["O", "12i", 0.0036, 0.3472, 0.6361]]}}, "notes_on_the_results": {"notes": ["Through its 6 O, Ce shares corners with 6 Ni and 6 Np. Through its 6 O, Ni shares edges with 3 Np, and corners with 6 Ce. Through its 6 O, Np shares edges with 3 Ni, and corners with 6 Ce.", "The formation energy is relative to Ce's fitted energy, Ni's fitted energy, α-Np and O₂'s fitted energy.", "The magnetic order is undecided, since the lowest states are too close to rank with confidence.", "Occupations of the f and d shells' natural orbitals, out of 1 for each spin, with U = 1 eV on Ce and 2.4 eV on Ni: Ce, majority 0.12 × 2, 0.10, 0.04 × 3, 0.00 and minority 0.10 × 2, 0.09, 0.04 × 2, 0.02, 0.00; Ni, majority 0.99 × 5 and minority 0.99 × 3, 0.16 × 2.", "The band gap runs from the top of the valence bands at M in the minority spin to the bottom of the conduction bands at M in the other. The least direct gap within one spin lies at M. r²SCAN puts the filled 5f levels of neptunium too high and the empty ones too low, so the real gap may be much wider than r²SCAN's, as it was by 1.5 to 2 eV in our tests of three dioxides."]}, "run_times": {"relaxation_and_ground_state": ["The learned potential PET-OMat, first guess at the structure, which DFT may not use (18 atoms): 9 s on 4 vCPUs (AMD EPYC).", "r²SCAN+U single point, 10 runs: from 29 s (18 atoms, 32 k-points, light settings) to 95 s (36 atoms, 16 k-points, spin-polarised, light settings) on 4 vCPUs (Intel Xeon), summing to 9.7 min.", "r²SCAN+U single point, 23 runs (spin-polarised): from 20 s (18 atoms, 32 k-points, light settings) to 2.0 min (36 atoms, 16 k-points, light settings) on 16 vCPUs, summing to 23 min.", "r²SCAN+U relaxation (18 atoms, 48 k-points, spin-polarised, 5 steps): 38 s on 16 vCPUs (Intel Xeon).", "r²SCAN+U single point with band energies, 2 runs (18 atoms, 196 k-points, spin-polarised): 49 s (bands at 30 k-points) and 58 s (bands at 39 k-points) on 16 vCPUs (Intel Xeon).", "r²SCAN+U single point with band energies (18 atoms, 32 k-points, bands at 14 k-points, spin-polarised): 65 s on 4 vCPUs (Intel Xeon).", "r²SCAN+U+SOC single point with band energies, 2 runs (18 atoms, 32 k-points): 2.0 min (bands at 14 k-points) and 5.5 min (with a search for the band edges over many further k-points) on 16 vCPUs (Intel Xeon).", "Together these used 9.5 vCPU-hours."]}}